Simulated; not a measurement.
{"formula": "Sc6Co5Pt", "space_group": "Cmmm", "property": "magnetic moments under pressure", "method": {"name": "r²SCAN, from cells of slightly less and more volume with the shape and atoms relaxed, at 0 K", "program": "dft", "known_error": "In our tests of r²SCAN on three strongly magnetic metals, the net moment's fall with pressure was within 12% of the measured one in two of them, but three times too small in YFe₂, and in 29 crystals whose d ln m/d ln V was 1 or more, another meta-GGA found no magnetic order in half, and typically differed by a factor of two in the rest."}, "notes": ["The values leave out spin–orbit coupling.", "The remaining notes are on the crystal's structure and ground state.", "r²SCAN can give a metal moments that are too large, or that the real one lacks, and can choose the wrong order."], "structure": {"cell": {"a": 4.487, "b": 13.446, "c": 6.342}, "sites": [["Sc", "4k", 0, 0, 0.2425], ["Sc", "8n", 0, 0.3301, 0.2468], ["Co", "2b", 0.5, 0, 0], ["Co", "4i", 0, 0.1655, 0], ["Co", "4j", 0, 0.1667, 0.5], ["Pt", "2c", 0.5, 0, 0.5]], "relaxed_in": "r²SCAN", "starting_structure": "a calculated one from the Alexandria database"}, "values": {"log_moment_slope_with_log_volume": 1.8, "hydrostatic_bulk_modulus_GPa": 108}, "ground_state": {"method": "r²SCAN", "program": "dft", "energy_above_hull_meV_per_atom": 0, "magnetic_order": "ferromagnetic"}, "notes_on_the_results": {"notes": ["With 2% less and more volume (steps of 0.02 in ln V), and the shape and atoms relaxed, in the same magnetic order, the pressure changes by +2.26 and −2.07 GPa, which is a bulk modulus of 108 GPa. Each 1% of volume changes a by 0.34%, b by 0.34% and c by 0.32%.", "The integral of the spin density's size, which is 0.95 μB per atom, changes by −3.63% when squeezed and by +3.58% when stretched, so d ln m/d ln V is 1.80. The net moment changes by +0.021 and −0.024 μB per formula unit."]}, "run_times": {"this_property": ["r²SCAN relaxation in a fixed cell, 8 runs (12 atoms, 480 k-points, spin-polarised): from 18 s (1 step) to 79 s (3 steps) on 16 vCPUs, summing to 7.8 min."]}}